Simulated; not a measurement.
{"formula": "BaCdSbF", "space_group": "P4/nmm", "property": "electronic permittivity and Born charges", "method": {"name": "HSE06 perturbation theory, with the ions held, on the structure from r²SCAN+rVV10", "program": "dft", "known_error": "In our tests of HSE06 on 19 crystals without moments, the electronic permittivity was typically 2% from the measured one, and at worst 35% too low."}, "notes": ["The indices and the reflectance, at normal incidence, hold well below the gap and above the vibrations, and the polarisability is by Clausius and Mossotti's relation. A single permittivity is a mean over directions, and the single index and the reflectance follow from the mean electronic permittivity. The principal indices are listed lowest first, and the birefringence is their spread.", "Tensors have x along a and y in the plane of a and b, and a Born tensor is that of the atom at its site's listed position, with a row for each direction of the field.", "The structure's stability wasn't tested in HSE06.", "The values leave out spin–orbit coupling.", "The remaining notes are on the crystal's structure and ground state.", "Without spin–orbit coupling, a narrow gap in r²SCAN+rVV10 of a compound of Sb, Te, Hg or Tl can be too wide as well as too narrow.", "With spin–orbit coupling a gap in r²SCAN+rVV10 is usually too narrow, so it needn't be nearer the real one than the gap without."], "caution": "Some of these results are doubtful; see the notes after them.", "structure": {"origin_choice": 2, "cell": {"a": 4.595, "c": 9.659}, "sites": [["Ba", "2c", 0.25, 0.25, 0.3601], ["Cd", "2a", 0.75, 0.25, 0], ["Sb", "2c", 0.25, 0.25, 0.8126], ["F", "2b", 0.75, 0.25, 0.5]], "relaxed_in": "r²SCAN+rVV10", "starting_structure": "a measured one from the Crystallography Open Database"}, "values": {"electronic_permittivity": 7.82, "refractive_index": 2.8, "principal_refractive_indices": [2.324, 3.005, 3.005], "birefringence": 0.682, "reflectance_below_the_gap": 0.224, "electronic_polarisability_Å3_per_formula_unit": 16.9, "electronic_permittivity_tensor": [[9.03, 0, 0], [0, 9.03, 0], [0, 0, 5.4]], "born_charges_e": [{"site": "Ba", "mean": 3.18, "tensor": [[2.87, 0, 0], [0, 2.87, 0], [0, 0, 3.79]]}, {"site": "Cd", "mean": 1.68, "tensor": [[2.21, 0, 0], [0, 2.21, 0], [0, 0, 0.61]]}, {"site": "Sb", "mean": -2.79, "tensor": [[-3.39, 0, 0], [0, -3.39, 0], [0, 0, -1.6]]}, {"site": "F", "mean": -2.07, "tensor": [[-1.7, 0, 0], [0, -1.7, 0], [0, 0, -2.81]]}]}, "ground_state": {"method": "r²SCAN+rVV10", "program": "dft", "energy_above_hull_meV_per_atom": 0, "magnetic_order": "none"}, "notes_on_the_results": {"notes": ["Where the gap without exact exchange is narrow or closed, as it is here, HSE06's electronic permittivity can be far off."]}, "run_times": {"this_property": ["HSE06 single point (8 atoms, 75 k-points): 15 s on 16 vCPUs (AMD EPYC).", "HSE06 DFPT permittivity and Born charges with their ground state (8 atoms, 75 k-points, 864-point k-mesh for the field's response in a reduced basis, 1,176-point k-mesh for the sum of the electric susceptibility, 18-point k-mesh for the exact exchange in that response): 10 min on 32 vCPUs (AMD EPYC).", "Together these used 5.7 vCPU-hours."]}}